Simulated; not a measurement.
{"series": "On bare wurtzite ZnO(10-10), one Zn atom takes one dmae after another", "what_changes": "their number", "about": "These values are gathered from the members' own records, and the series may have further members that aren't given here. A pair of members is compared in the methods that have both. The methods disagree on it if two put it in opposite orders, each by more than any stated margin, and it's otherwise too close to tell if one is within that margin. Signs are counted likewise. A percentage is null where the mean size is within the margin. Agreement between methods doesn't show that they're right.", "quantities": [{"quantity": "the energy to take up the last ligand from its acid, in eV", "methods_and_checks": ["A model of a step in thermal atomic layer etching. Materials and reagents are varied systematically, so this pair needn't be a known or workable etch. Each value is the energy of its equation's right side less the left, so a large positive one is a very unfavourable step. What isn't in square brackets is a gas. Each gas is the one written molecule, though some would condense or form dimers, as those of Al and Ga do strongly. Plane-wave PAW DFT, with no zero-point terms. Learned potentials proposed the structures, r²SCAN+rVV10 converged them, and any other method is a single point on those. RPBE has no dispersion term, so can put a state that dispersion binds, as it does a large adsorbed molecule, far too high. This sort missed our check against whether acetylacetone etches oxide powders continuously, a little or not at all, which tests only an order. Over 9 cases, the energy of an atom's whole removal from one flat face in r²SCAN+rVV10 put 7 of 20 like pairs (35%) in the measured order, where the mark was 75% and chance gives 50%. So these energies alone don't tell which oxides an acid etches. No other acid was tested. Split afterwards, 4 of 6 pairs of one valence were right, but only 3 of the other 14. The likely reason is that these energies lack the entropy of the gas that is used up, and so favour a metal that takes more ligands. With two or more ligands on the atom, one search alone can miss a far lower form. "], "members": [{"member": "1", "note": "[surface] + Hdmae → [Zn with 1 dmae, 1 H]. With 1 dmae, 1 of the surface's own O has changed site. That state's energy includes this, on which the methods can differ much. dmae is 2-dimethylaminoethoxide.", "r²SCAN+rVV10": -2.59, "HSE06-D3(BJ)": -2.44, "rev-vdW-DF2": -2.26, "RPBE": -0.95, "ωB97M-V": -2.64}, {"member": "2", "note": "[Zn with 1 dmae, 1 H] + Hdmae → [Zn with 2 dmae, 2 H]. With 1 dmae, 1 of the surface's own O has changed site. That state's energy includes this, on which the methods can differ much. With 2 dmae, 1 of the surface's own O has changed site. That state's energy includes this, on which the methods can differ much. dmae is 2-dimethylaminoethoxide. Its own record lists a doubt.", "r²SCAN+rVV10": -2.34, "HSE06-D3(BJ)": -2.26, "rev-vdW-DF2": -2.01, "RPBE": -0.6, "ωB97M-V": -2.42}], "agreement": {"margin": 0.03, "all methods but RPBE": {"on_each_member's_sign": {"agree": 2, "disagree": 0}, "on_each_pair's_order": {"agree": 1, "disagree": 0}}, "all methods": {"on_each_member's_sign": {"agree": 2, "disagree": 0}, "on_each_pair's_order": {"agree": 1, "disagree": 0}}, "HSE06-D3(BJ) against r²SCAN+rVV10": {"on_each_member's_sign": {"agree": 2, "disagree": 0}, "on_each_pair's_order": {"agree": 1, "disagree": 0}, "mean_difference": 0.115, "mean_absolute_difference_as_percent_of_the_mean_size": 4.7, "mean_absolute_difference_in_changes_between_members_as_percent_of_their_mean_size": 28.0}, "rev-vdW-DF2 against r²SCAN+rVV10": {"on_each_member's_sign": {"agree": 2, "disagree": 0}, "on_each_pair's_order": {"agree": 1, "disagree": 0}, "mean_difference": 0.33, "mean_absolute_difference_as_percent_of_the_mean_size": 13.4, "mean_absolute_difference_in_changes_between_members_as_percent_of_their_mean_size": 0.0}, "ωB97M-V against r²SCAN+rVV10": {"on_each_member's_sign": {"agree": 2, "disagree": 0}, "on_each_pair's_order": {"agree": 1, "disagree": 0}, "mean_difference": -0.065, "mean_absolute_difference_as_percent_of_the_mean_size": 2.6, "mean_absolute_difference_in_changes_between_members_as_percent_of_their_mean_size": 12.0}, "RPBE against r²SCAN+rVV10": {"on_each_member's_sign": {"agree": 2, "disagree": 0}, "on_each_pair's_order": {"agree": 1, "disagree": 0}, "mean_difference": 1.69, "mean_absolute_difference_as_percent_of_the_mean_size": 68.6, "mean_absolute_difference_in_changes_between_members_as_percent_of_their_mean_size": 40.0}}}]}